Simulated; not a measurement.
{"formula": "ErCuSi", "space_group": "P6_3/mmc", "property": "plasma frequency and Fermi velocity", "method": {"name": "r²SCAN", "program": "Our DFT code and BoltzTraP2 26.3.1", "known_error": "In our tests on 28 metals, its plasma frequencies missed the measured ones by 13% in the median and were mostly too high, most of all in the magnets Fe and FeSn, at 1.7 and 2.6 times the measured."}, "notes": ["BoltzTraP2 interpolated the bands from 150 irreducible k-points. The sums over the Fermi surface are at 300 K, without spin–orbit coupling. The plasma frequency is Drude's, unscreened. All electrons are taken to have one mean free path λ, which isn't calculated. Correlations that make electrons heavier are left out.", "The remaining notes are on the crystal's structure and ground state.", "Er is calculated as trivalent, with its 4f electrons held in the core, so their moment and levels are left out. Its PAW file is pslibrary's, regenerated with an added f projector that was set by agreement with VASP."], "caution": "The crystal's structure or ground state is in some doubt; see the notes after the results.", "structure": {"cell": {"a": 4.087, "c": 7.442}, "sites": [["Er", "2a", 0, 0, 0], ["Cu", "2c", "1/3", "2/3", 0.25], ["Si", "2d", "1/3", "2/3", 0.75]], "relaxed_in": "r²SCAN", "starting_structure": "a measured one from the Crystallography Open Database"}, "values": {"plasma_frequency_eV": 2.96, "rms_fermi_velocity_1e5_m_per_s": 4.02, "resistivity_times_mean_free_path_1e-16_ohm_m2": 28.1, "lowest_plasma_frequency_eV": 1.92, "highest_plasma_frequency_eV": 3.36, "resistivity_times_mean_free_path_along_best_axis_1e-16_ohm_m2": 21.9, "resistivity_times_mean_free_path_along_worst_axis_1e-16_ohm_m2": 63.6}, "ground_state": {"method": "r²SCAN", "program": "our DFT code", "energy_above_hull_meV_per_atom": 0, "magnetic_order_without_4f_moments": "none"}, "notes_on_the_results": {"notes": ["The plasma frequency is 3.36 eV in the ab plane and 1.92 along c, with a root mean square of 2.96. On their own k-mesh, these sums have 0.37 states per eV and atom at the Fermi level.", "The resistivity times λ is 21.9 × 10⁻¹⁶ Ω m² in the ab plane and 63.6 along c, with a harmonic mean of 28.1.", "The remaining notes are on the crystal's structure and ground state.", "Only estimates put some other structures of this formula higher, so one may still be lower. They rest partly on a stored DFT result in VASP's r²SCAN, shifted by a fit to the scale of our DFT code's r²SCAN, and partly on a structure that a learned potential relaxed, and DFT didn't."]}, "run_times": {"this_property": ["Our DFT code, r²SCAN single point with band energies, 3 runs (6 atoms, 600 k-points): from 12 s (bands at 76 k-points) to 16 s (bands at 320 k-points) on 4 vCPUs (AMD EPYC), summing to 42 s.", "BoltzTraP2, band interpolation and Boltzmann transport, 2 runs (6 atoms, 6 bands): 6 s (76 irreducible k-points) and 6 s (150 irreducible k-points) on 4 vCPUs (AMD EPYC).", "Together these used 3.6 vCPU-minutes."]}}